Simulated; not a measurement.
{"formula": "CaBeB2O5", "space_group": "P2_1/c", "property": "Seebeck coefficient against doping and temperature", "of": {"carriers": "electrons"}, "method": {"name": "Boltzmann equation at a constant relaxation time, on r²SCAN's bands with spin–orbit coupling", "program": "The DFT code and BoltzTraP2 26.3.1", "known_error": "In our only tests with gaps over 1 eV in r²SCAN, on three oxides and TiCoSb, whose gaps reach 2.2 eV, it fell short of all 14 measured coefficients, typically by a third. Our checks add no k-points between the lines that a note describes, so a value can occasionally be off by several times what they show, above all where many bands cross near an edge, as in a supercell."}, "notes": ["Each mass is that of one parabolic band with as many electrons and the same conductivity or Seebeck coefficient.", "The values without an axis are for grains of all orientations side by side. In so low a symmetry the axes are the conductivity's principal ones, which are found anew at each doping and temperature.", "While one sign of carrier conducts, the coefficient depends on how the relaxation time changes with energy, and not on its length. The second set of values has scattering in proportion to the density of states, which in doped crystals missed measurements by more, nearly always falling short, and sometimes had the wrong sign.", "Doping only moves the Fermi level in the static crystal's bands, which is crude at 10²¹ per cm³. Phonon drag and polarons are left out, and whether the crystal can be so doped or so heated isn't calculated.", "The remaining notes are on the crystal's structure and ground state.", "The gap in r²SCAN is typically 20 to 30% too narrow, by our tests."], "caution": "Some of these results are doubtful; see the notes after them.", "structure": {"cell": {"a": 5.183, "b": 3.73, "c": 17.171, "beta": 99.62}, "sites": [["Ca", "4e", 0.225, 0.1298, 0.4268], ["Be", "4e", 0.1055, 0.2498, 0.2109], ["B", "4e", 0.2955, 0.5187, 0.5954], ["B", "4e", 0.4032, 0.7336, 0.7874], ["O", "4e", 0.0753, 0.0854, 0.1236], ["O", "4e", 0.16, 0.5358, 0.783], ["O", "4e", 0.2886, 0.7326, 0.5316], ["O", "4e", 0.372, 0.0047, 0.7234], ["O", "4e", 0.4585, 0.6042, 0.3672]], "relaxed_in": "r²SCAN", "starting_structure": "a measured one from the Crystallography Open Database"}, "values": {"net_doping_per_cm3": [1e+18, 1e+19, 1e+20, 1e+21], "seebeck_coefficient_microvolt_per_K": {"300 K": [-480, -285, -118, -45], "600 K": [-587, -390, -207, -88], "900 K": [-659, -462, -272, -123]}, "seebeck_coefficient_with_scattering_by_density_of_states_microvolt_per_K": {"300 K": [-424, -230, -64, -7], "600 K": [-513, -316, -130, -29], "900 K": [-574, -376, -186, -56]}, "seebeck_coefficient_by_axis_microvolt_per_K": {"best conducting": {"300 K": [-491, -297, -133, -55], "600 K": [-612, -416, -232, -104], "900 K": [-688, -491, -300, -141]}, "second": {"300 K": [-479, -284, -116, -16], "600 K": [-574, -377, -190, -43], "900 K": [-628, -430, -237, -71]}, "third": {"300 K": [-462, -266, null, null], "600 K": [-540, -343, -154, null], "900 K": [-602, -405, -214, null]}}, "conductivity_over_relaxation_time_1e18_per_ohm_m_s": {"300 K": [0.029, 0.28, 2.6, 16], "600 K": [0.024, 0.23, 2.2, 15], "900 K": [0.02, 0.2, 1.9, 15]}, "conductivity_over_relaxation_time_by_axis_1e18_per_ohm_m_s": {"best conducting": {"300 K": [0.038, 0.38, 3.7, 32], "600 K": [0.036, 0.36, 3.5, 32], "900 K": [0.034, 0.34, 3.4, 32]}, "second": {"300 K": [0.028, 0.27, 2.4, 11], "600 K": [0.022, 0.21, 1.9, 10], "900 K": [0.016, 0.16, 1.5, 8.8]}, "third": {"300 K": [0.021, 0.21, null, 3.2], "600 K": [0.013, 0.13, 1.1, null], "900 K": [0.0087, 0.086, 0.75, null]}}, "fermi_level_above_the_conduction_band_bottom_eV": {"300 K": [-0.08, -0.02, 0.07, 0.27], "600 K": [-0.22, -0.1, 0.03, 0.25], "900 K": [-0.4, -0.22, -0.03, 0.23]}, "conductivity_mass_in_electron_masses": {"300 K": [0.98, 0.99, 1.1, 1.8], "600 K": [1.2, 1.2, 1.3, 1.8], "900 K": [1.4, 1.4, 1.5, 1.9]}, "seebeck_mass_in_electron_masses": {"300 K": [0.9, 0.91, 0.95, 1.5], "600 K": [1.0, 1.0, 1.1, 1.5], "900 K": [1.2, 1.2, 1.3, 1.6]}, "highest_power_factor_over_relaxation_time_1e10_W_per_m_K2_s": {"300 K": 3.6, "600 K": 12, "900 K": 22}, "doping_at_that_power_factor_per_cm3": {"300 K": 7e+19, "600 K": 1e+21, "900 K": 1e+21}, "seebeck_coefficient_at_that_power_factor_microvolt_per_K": {"300 K": -138, "600 K": -88, "900 K": -123}, "with_a_coefficient_of_at_least_100_microvolt_per_K": {"highest_power_factor_over_relaxation_time_1e10_W_per_m_K2_s": {"600 K": 12}, "doping_at_that_power_factor_per_cm3": {"600 K": 7e+20}, "seebeck_coefficient_at_that_power_factor_microvolt_per_K": {"600 K": -101}}, "gap_of_these_bands_eV": 6.51}, "ground_state": {"method": "r²SCAN", "program": "dft", "energy_above_hull_meV_per_atom": 0, "magnetic_order": "none"}, "notes_on_the_results": {"notes": ["The bands have a gap of 6.51 eV, against a gap of 6.51 eV without spin–orbit coupling.", "The sums count the calculated bands' states within 1.2 eV of the band edges, with BoltzTraP2's limit on the Fermi function's argument (fd._FD_XMAX) set to 60. For the second set, our script finds the mean squared velocity at each energy in bins of 0.005 meV, on up to eight randomly shifted k-meshes.", "BoltzTraP2 interpolated the bands from 968 k-points that symmetry leaves distinct, and misses further points near the edges by about 1 meV. The crystal's lattice planes lie up to 16.9 Å apart, so each k-point near a band edge was put on a line of 16 across the zone, at right angles to those planes. As a check, the sums were repeated with lines of half as many, and with a Fourier series that is smoother from one line to the next, each time with other random shifts. That changes the given tables of Seebeck coefficients and conductivities by 5% or less, with a coefficient's size taken as at least 86 μV/K and at most 500. Any that it changes by over 5%, or doesn't give, is null, as is an axis's coefficient wherever its conductivity is. So is any mass or power factor that rests on one, or itself changes by over 10%, or whose best doping isn't settled.", "The highest power factor is sought among the dopings of 10¹⁷ to 10²¹ per cm³ that give the coefficient the carriers' own sign, and leave the Fermi level within 0.5 eV of the gap. At 600 and 900 K it is still rising at one of those limits. At 600 K its coefficient is under 100 μV/K in size, so the carriers' own conduction of heat would leave a poor thermoelectric."]}, "run_times": {"this_property": ["r²SCAN+SOC single point with band energies, 2 runs (36 atoms, 32 k-points): 39 s (bands at 39 k-points) and 66 s (bands at 94 k-points) on 16 vCPUs (AMD EPYC).", "r²SCAN+SOC single point with band energies, 5 runs (36 atoms, 32 k-points): from 1.8 min (bands at 176 k-points) to 10 min (bands at 177 k-points) on 16 vCPUs (Intel Xeon), summing to 20 min.", "BoltzTraP2, band interpolation and Boltzmann transport, 3 runs (36 atoms, 27 bands): from 34 s (488 irreducible k-points) to 75 s (968 irreducible k-points) on 4 vCPUs (AMD EPYC), summing to 3.0 min.", "Together these used 6.0 vCPU-hours."]}}